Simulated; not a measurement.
{"formula": "InGaP2", "space_group": "P-4m2", "property": "effective masses", "method": {"name": "r²SCAN without spin–orbit coupling or phonons, as the bare bands' conductivity masses, averaged over each edge's carriers at 300 K", "program": "The DFT code and BoltzTraP2 26.3.1", "known_error": "In our tests against HSE06 with spin–orbit coupling, r²SCAN's mean masses were 8% off for the electrons of 12 semiconductors and 13% off for the holes of nine, which were mostly too light."}, "notes": ["A carrier's mass is the harmonic mean over directions.", "The distance to the next band is the least at one k-point, among the states within 0.1 eV of the edge.", "Spin–orbit coupling on its heavy atoms can change the masses markedly.", "Spin–orbit coupling splits a degenerate valence top, and can make the holes' density-of-states mass lighter.", "The remaining notes are on the crystal's structure and ground state.", "The gap in r²SCAN is typically 20 to 30% too narrow, by our tests."], "caution": "The crystal's structure or ground state is in some doubt; see the notes after the results.", "values": {"electron_mass_mₑ": 0.12, "electron_masses_by_direction_mₑ": {"in the ab plane": 0.11, "along c": 0.14}, "electron_density_of_states_mass_mₑ": 0.12, "effective_density_of_conduction_states_at_300_K_per_cm3": 9.8e+17, "conduction_bottom_at": "Γ", "distance_to_the_next_conduction_band_eV": 0.56, "hole_mass_mₑ": 0.39, "hole_masses_by_direction_mₑ": {"in the ab plane": 0.36, "along c": 0.48}, "hole_density_of_states_mass_mₑ": 0.9, "effective_density_of_valence_states_at_300_K_per_cm3": 2.1e+19, "valence_top_at": "Γ", "distance_to_the_next_valence_band_eV": 0.0}, "measured": ["Measured on InGaP2 (alloy, F-43m): electron mass 0.092 m_e (film, optically detected cyclotron resonance)."], "structure": {"cell": {"a": 4.002, "c": 5.718}, "sites": [["In", "1a", 0, 0, 0], ["Ga", "1c", 0.5, 0.5, 0.5], ["P", "2g", 0, 0.5, 0.2714]], "relaxed_in": "r²SCAN", "starting_structure": "an ordered model of a disordered alloy, made by putting other elements into a structure from the Materials Project or the Crystallography Open Database and relaxing it with the learned potential PET-OMat"}, "ground_state": {"method": "r²SCAN", "program": "dft", "energy_above_hull_meV_per_atom": 29, "magnetic_order": "none"}, "notes_on_the_results": {"notes": ["Two bands meet at the valence top.", "The remaining notes are on the crystal's structure and ground state.", "Another structure of this formula, one from Alexandria in space group I-42d, lies 17 meV per atom below the crystal."]}, "run_times": {"this_property": ["r²SCAN single point with band energies, 6 runs (4 atoms, 96 k-points): from 6 s (bands at 63 k-points) to 10 s (bands at 251 k-points) on 4 vCPUs (AMD EPYC), summing to 51 s.", "BoltzTraP2, band interpolation and Boltzmann transport (4 atoms, 4 bands, 699 irreducible k-points): 26 s on 4 vCPUs (Intel Xeon).", "Together these used 5.1 vCPU-minutes."]}}